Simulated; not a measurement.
{"formula": "CaV2O6", "space_group": "C2/m", "property": "barrier to an ion's migration", "of": {"ion": "Ca", "charge": 2, "mechanism": "vacancy", "path": "the easiest"}, "method": {"name": "r²SCAN in a supercell, on paths from nudged elastic bands in the learned potential PET-MAD", "program": "The DFT code, with UPET 0.3.1 and ASE 3.30 for the paths", "known_error": "For doubly charged ions in crystals without moments we have compared only four barriers with measurements, which plain r²SCAN missed by 0.1 to 0.3 eV, three of them too low."}, "notes": ["The barrier is the least energy, above the lowest form of one isolated vacancy, at which the hops that were found join into an endless path. The energy to make the vacancy, its binding to other defects, and zero-point motion are left out.", "The supercell has 54 atoms and repeats every 8.8 Å, with the crystal's lattice held. The vacancy is made by removing Ca²⁺, against a uniform background charge, so no polaron goes with it.", "The potential's own figures and the size corrections come from structures that the learned potential PET-MAD relaxed and DFT didn't. The potential was trained on r²SCAN, and has no notion of charge.", "Each energy has its own size correction, for the strain between the defect and its periodic copies, which the potential finds in a cell of 324 atoms. By a sum over point charges, the charge's interaction with its copies makes the barrier too high by about 0.8 eV divided by the static permittivity, which wasn't calculated.", "The search follows a limited number of forms and hops, and can miss a lower path.", "Fixed settings of the search for hops, unless a run says otherwise: BFGS relaxes the defect's forms to 0.015 eV/Å or for 150 steps, whichever comes first. Each hop is first relaxed halfway along, in up to 5 of the roomiest ways past the atoms in between. Only hops that may bear on a barrier, and a few more, get a band, by one of those ways. Another way gets one only if its middle lies below that band's top, so a lower way can be missed. A band starts with 5 to 9 images between its ends, and has springs of 1 eV/Å² and the improved tangent. FIRE moves it to 0.3 eV/Å or for 25 steps, and then, with its top image climbing and looser limits for the others, to 0.04 eV/Å or for 80 steps. A band that passes a resting place is split there. A top image that hasn't settled is then moved on its own, by BFGS. A hop is given up if its ends relax to other places, if over 0.12 eV/Å is left on its top image, or if an atom jumps over 2.2 Å between images. In a larger cell BFGS relaxes each form and saddle to 0.01 eV/Å or for 110 steps, with a saddle kept from moving along its unstable mode, or along its band if none is found. It counts as lost there if its fastest atom's distance to one of its 4 nearest neighbours changes by over 0.3 Å. Any band still running 120 minutes into the search is stopped, and so is any relaxation at 180 minutes.", "Fixed settings of the denser bands in PET-MAD: up to 12 hops that still have no saddle, and may decide the easiest path or the barrier that was asked for, get such bands from two starts, and keep the lower. Those have 7 to 35 images between their ends, whatever number the run has set, and springs of 5 eV/Å². FIRE moves them whole for up to 250 steps, and only then do their top images climb, by BFGS. They are given up 220 minutes into the search, and in this potential the search's other two limits on time are 180 minutes longer than usual.", "Fixed settings of DFT's correction of a hop: it takes up to 10 quasi-Newton steps, which start from the potential's force constants and move no atom over 0.2 Å. They end once the next is predicted to change the energy by under 0.02 eV, or 0.06 after the last that is allowed, and that change is added. A saddle whose first forces reach 0.15 eV/Å (rms) is also tested by a step off it, if any step is left.", "The remaining notes are on the crystal's structure and ground state.", "A crystal with this formula and space group has been made, but this one began from another, predicted structure, and needn't have the same arrangement of atoms.", "In our tests on thirteen oxides of pentavalent V, the gap in r²SCAN was from 13% narrower than the measured one to 30% wider, and more often wider."], "structure": {"cell": {"a": 9.358, "b": 3.579, "c": 7.126, "beta": 111.8}, "sites": [["Ca", "2a", 0, 0, 0], ["V", "4i", 0.1883, 0, 0.6384], ["O", "4i", 0.0308, 0, 0.6928], ["O", "4i", 0.3026, 0, 0.4349], ["O", "4i", 0.3318, 0, 0.8645]], "relaxed_in": "r²SCAN", "starting_structure": "a calculated one from the Alexandria database"}, "values": {"barrier_eV": 1.1, "path_crosses_the_crystal": "along b", "hops_calculated_in_DFT": [{"between": "two Ca sites", "length_Å": 3.58, "direction": "along b", "saddle_above_the_lowest_form_eV": 1.1}], "neighbours_of_the_moving_ion": {"at_the_limiting_saddle": "4 O at 2.15 to 2.32 Å, 1 more O at 2.86 Å and 3 V at 3.10 to 3.52 Å", "nearest_other_atom_there": "O at 3.21 Å", "nearest_O_there_had_they_not_moved": "1.57 to 2.57 Å", "nearest_O_when_it_is_on_its_lattice_site": "6 at 2.31 to 2.34 Å"}, "size_correction_in_the_barrier_eV": -0.07, "by_the_learned_potential_alone": {"barrier_eV": 0.97, "energies_along_the_limiting_hop_without_size_correction_eV": [0.0, 0.21, 0.73, 1.02, 1.02, 1.04, 0.75, 0.25, 0.0], "limiting_hop_bows_by_Å": 0.9}}, "ground_state": {"method": "r²SCAN", "program": "dft", "energy_above_hull_meV_per_atom": 7, "magnetic_order": "none"}, "notes_on_the_results": {"notes": ["On the potential's vacancy and saddle, r²SCAN found forces of 0.14 eV/Å (rms). Relaxing them in r²SCAN moved atoms by up to 0.12 Å. That took 1 step for the vacancy and 1 step for the saddle.", "Of 2 candidate hops, the potential has a finished band for each. With no correction for the cell's size, it has the limiting hop's top at 1.04 eV. The lowest hop that this calculation left to the potential is one of 5.01 Å along ⟨110⟩, with its top at 2.22 eV.", "By the potential alone, on structures that it relaxed and with its size corrections, joining hops into one network in the ab plane takes 1.0 eV more than its own easiest path.", "No barrier is given for all three directions, since Ca's sites don't join up in all three directions by hops of up to 6.3 Å, the longest that the search follows.", "In the supercell the potential has 1.04 eV for the saddle that limits its own easiest path, and on the same structures, with no atom moved, a second potential, PET-OMat, has 0.98 eV.", "The remaining notes are on the crystal's structure and ground state.", "The crystal lies 7 meV per atom above another structure of this formula, one from the Materials Project in space group C2/m too but 14% larger in volume."]}, "run_times": {"this_property": ["The learned potential PET-MAD, relaxations and nudged elastic bands for a vacancy's hops, then single points of the smaller cell in PET-OMat (53 atoms, at least 2 paths, minima and saddles relaxed again with 323 atoms): 4.9 min on 16 vCPUs (AMD EPYC).", "The learned potential PET-MAD, finite-difference Hessian to precondition DFT's steps, 2 runs (53 atoms): 49 to 53 s each on 4 vCPUs (AMD EPYC).", "r²SCAN single point, 5 runs (53 atoms, 1 k-point, charged cell): 12 to 17 s each on 4 vCPUs (Intel Xeon), summing to 72 s.", "Together these used 90 vCPU-minutes."]}}